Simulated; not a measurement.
{"formula": "FeRhF", "space_group": "P2/m", "property": "electric field gradients and quadrupole couplings", "method": {"name": "r²SCAN", "program": "dft", "known_error": "In our tests on 74 crystals, none a known magnet or with a U, 83 quadrupole couplings lay typically 10% from the measured ones, but small ones can be far off, and in four salts with nearly degenerate d orbitals Fe's Mössbauer splittings were mostly 1.6 to 3 times too large."}, "notes": ["The gradients are for atoms at rest. Vzz is the tensor's principal value of largest size. A site's number counts its element's sites in the structure's order.", "The gradients are those of the magnetic state, whose order, uneven filling of the orbitals or slight distortion can give a site a gradient or an asymmetry that the structure's symmetry forbids. Where it makes a site's atoms differ, the largest is given.", "The remaining notes are on the crystal's structure and ground state.", "Without a U, r²SCAN can turn an insulating oxide or halide with moments into a metal.", "r²SCAN can give a metal moments that are too large, or that the real one lacks, and can choose the wrong order."], "caution": "Some of these results are doubtful; see the notes after them.", "values": {"sites": {"Fe": {"Vzz_1e21_V_per_m2": -4.84, "asymmetry": 0.03}, "Rh": {"Vzz_1e21_V_per_m2": 7.1, "asymmetry": 0.03}, "F1": {"Vzz_1e21_V_per_m2": 10.2, "asymmetry": 0.09, "Vzz_axis": "towards a neighbouring Fe"}, "F2": {"Vzz_1e21_V_per_m2": 7.35, "asymmetry": 0.81, "Vzz_axis": "at 41° to its shortest bond (to Fe)"}}}, "structure": {"cell": {"a": 4.475, "b": 2.858, "c": 5.813, "beta": 96.24}, "sites": [["Fe", "2m", 0.2605, 0, 0.7337], ["Rh", "2n", 0.2316, 0.5, 0.3771], ["F", "1a", 0, 0, 0], ["F", "1e", 0.5, 0.5, 0]], "relaxed_in": "r²SCAN", "starting_structure": "a calculated one from the Open Quantum Materials Database"}, "ground_state": {"method": "r²SCAN", "program": "dft", "energy_above_hull_meV_per_atom": 408, "magnetic_order": "antiferromagnetic"}, "notes_on_the_results": {"notes": ["By Löwdin's projections, F1's p orbital along the axis of Vzz holds 1.82 electrons, and the two across it 1.94 each on average; F2's p orbital along the axis of Vzz holds 1.85 electrons, and the two across it 1.92 each on average. These counts move charge from anions to cations, so they compare only between sites with like neighbours, and to about 0.03 electron. In our tests an imbalance of under 0.2 electron followed the gradient poorly.", "At Fe and Rh, a coarser mesh of k-points may change the gradient by up to a quarter, or by 0.04 × 10²¹ V/m² where it is small.", "Where the asymmetry is near 1, Vzz's sign and axis say little.", "The remaining notes are on the crystal's structure and ground state.", "The ground state leaves out spin–orbit coupling, which is strong on Rh, and can change or remove the moments, and with them the order and any gap."]}, "run_times": {"this_property": ["r²SCAN single point with electric field gradients, 2 runs (12 atoms, spin-polarised): 36 s (576 k-points) and 68 s (1,320 k-points) on 16 vCPUs (AMD EPYC).", "r²SCAN single point (12 atoms, 624 k-points, spin-polarised): 53 s on 16 vCPUs (AMD EPYC).", "Together these used 42 vCPU-minutes."]}}